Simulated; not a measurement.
{"material": "amorphous Ta₁O₁.₅₂N₀.₆₅ on monolayer MoS₂", "family": "amorphous insulators on monolayer channels", "design": {"channel": "MoS2", "host": "Ta", "guest": null, "share": 0.5, "nitrogen": 0.3}, "what": "one periodic stack of amorphous Ta₁O₁.₅₂N₀.₆₅ and monolayer MoS₂, with two interfaces", "formula": "Mo12Ta35H8N23O57S24", "method": "A stack is periodic, with one perfect trigonal prismatic sheet of 12 formula units between the two faces of a film of the insulator. The film was melted and quenched alone by the learned potential PET-MAD, with every mass set to 25 u, and four hydrogens on each face, which extra anions balance (two H₂O in an oxide). Restraints kept it within 21 Å, the anions apart, and each hydrogen on an anion near its face. That potential, with D3's dispersion, laid the sheet on the film and set the stack's height. Then r²SCAN+rVV10 relaxed its atoms for up to about eight steps at Γ, and r²SCAN at one other k-point lined up the sheet and the film's middle by the potentials at their atoms. The insulator's edges are medians over 6 cells of the glass alone, which PET-MAD quenched and r²SCAN relaxed. They are from PBE0 with 1/ε∞ of exact exchange, in one snapshot of PET-MAD's zero-point and 300 K vibrations. The sheet is cut from the 2H crystal, as r²SCAN+rVV10 relaxes that. Its edges are the free sheet's in HSE06, each moved as spin–orbit coupling moves r²SCAN's. The code is our DFT code, but for the crystal, the spin–orbit shifts and the glass's ε∞, which are VASP's.", "check_against_measurements": {"summary": "This method failed its check, against 20 barriers for holes by photoemission on MoS₂ and WS₂ of one or more layers. A change of insulator was 1.31 eV off (root mean square), where 0.5 was allowed and predicting no change gives 1.28. The values were 1.0 eV off, and the worst, one each of TiO₂ and ZnO, 2.5 eV. Three changes of channel on silica were 0.95 eV off, against 0.57. Six conduction edges by internal photoemission were from 0.4 eV too low to 1.4 eV too high. These figures are from before hydrogen was tethered to the anions in the melt. The channel's gap, which the barrier for electrons subtracts, is unchecked, as are the density, the permittivity and the bonds.", "properties": {}}, "caveats": ["The barriers rest on the dipoles of the film's faces, which the potential and the assumed amount of hydrogen set, and the standard errors leave that out. The potential feels no long-range field, and nothing keeps a film unpolarised. So a stack's barriers are for the film's middle, between faces whose own can differ by 2 eV. An insulator that is grown on a sheet may meet it quite differently, and its screening of the sheet's gap isn't included.", "A stack has a gap if r²SCAN gives it over 0.3 eV at its one k-point. The others are averaged in, and the mean is unsound if they are the majority.", "By our own rule, a cell is partly crystallised if its cations' strongest Bragg peak is over half a perfect crystal's. Glassy ones have 0.15 to 0.4 of it, and some lie between.", "The hybrid's gaps of these glasses can miss those of real films by about 2 eV either way. Silica's is 9.9 eV against a measured 8.9 (Afanas'ev and Stesmans, 2000).", "The quick quench leaves defects in some films, such as molecules of water, or silicon with under four anions."], "this_stack": {"electron_barrier_ev": 0.673, "hole_barrier_ev": 1.053, "r2scan_gap_at_one_k_point_ev": 0.099}, "mean_of_all_stacks": {"electron_barrier_ev": 0.726, "hole_barrier_ev": 0.997, "percent_with_a_gap": 93.75}, "partly_crystallised": false, "strongest_bragg_peak_of_the_cations": 0.293, "closest_pair_across_without_hydrogen": {"atoms": "S–O", "angstrom": 3.07}, "hydrogens_on_no_anion": 0, "quench_ps": 13.8, "structure_from_learned_potential": {"lattice_angstrom": [[11.0, 0.0, 0.0], [-5.5, 9.526, 0.0], [0.0, 0.0, 26.608]], "sites_fractional": [["Mo", 0.1717, 0.6663, 0.0536], ["S", 0.8382, 0.3331, 0.9939], ["S", 0.8392, 0.3338, 0.1095], ["Mo", 0.3383, 0.9989, 0.0542], ["S", 0.0067, 0.6673, 0.9946], ["S", 0.0045, 0.666, 0.1117], ["Mo", 0.1717, 0.1661, 0.0531], ["S", 0.8388, 0.8325, 0.9945], ["S", 0.8387, 0.8334, 0.1112], ["Mo", 0.3383, 0.5002, 0.0535], ["S", 0.0058, 0.1658, 0.9939], ["S", 0.0047, 0.1669, 0.111], ["Mo", 0.5055, 0.8329, 0.0537], ["S", 0.1734, 0.5016, 0.9947], ["S", 0.1705, 0.4988, 0.1115], ["Mo", 0.5058, 0.3336, 0.0534], ["S", 0.1728, 0.9989, 0.9953], ["S", 0.1711, 0.9998, 0.112], ["Mo", 0.6721, 0.6664, 0.0532], ["S", 0.3386, 0.3341, 0.995], ["S", 0.3384, 0.3334, 0.1117], ["Mo", 0.8387, 0.9994, 0.0527], ["S", 0.505, 0.6666, 0.9952], ["S", 0.5057, 0.6662, 0.1118], ["Mo", 0.6721, 0.1653, 0.0528], ["S", 0.3387, 0.8332, 0.9957], ["S", 0.3388, 0.8328, 0.1125], ["Mo", 0.8391, 0.5008, 0.0525], ["S", 0.5042, 0.1645, 0.9957], ["S", 0.5067, 0.1672, 0.1119], ["Mo", 0.0053, 0.8325, 0.0532], ["S", 0.6719, 0.5005, 0.9947], ["S", 0.6732, 0.5006, 0.1115], ["Mo", 0.0059, 0.3332, 0.0521], ["S", 0.6714, 0.9982, 0.9946], ["S", 0.6735, 0.0004, 0.1116], ["O", 0.5272, 0.2954, 0.7838], ["Ta", 0.2478, 0.077, 0.5905], ["O", 0.471, 0.276, 0.4676], ["O", 0.3439, 0.7257, 0.4973], ["O", 0.1137, 0.3741, 0.3538], ["O", 0.1105, 0.7581, 0.5294], ["Ta", 0.544, 0.0906, 0.6001], ["Ta", 0.3096, 0.423, 0.7588], ["O", 0.1728, 0.2041, 0.2878], ["N", 0.4084, 0.4018, 0.3522], ["Ta", 0.1702, 0.5587, 0.6813], ["O", 0.5178, 0.3233, 0.8986], ["Ta", 0.1046, 0.235, 0.8385], ["O", 0.9927, 0.9742, 0.6997], ["O", 0.2497, 0.9743, 0.2797], ["N", 0.8548, 0.2733, 0.4388], ["Ta", 0.8076, 0.1657, 0.5031], ["Ta", 0.1224, 0.8671, 0.701], ["O", 0.8171, 0.7012, 0.8617], ["Ta", 0.8977, 0.3864, 0.6351], ["O", 0.2363, 0.36, 0.5447], ["O", 0.5194, 0.7369, 0.5628], ["Ta", 0.8751, 0.6888, 0.7955], ["N", 0.3247, 0.3663, 0.8252], ["O", 0.4245, 0.8628, 0.2499], ["O", 0.4653, 0.6113, 0.7728], ["O", 0.2777, 0.786, 0.3375], ["Ta", 0.9494, 0.3788, 0.3723], ["O", 0.0413, 0.8396, 0.7682], ["O", 0.4097, 0.1021, 0.3676], ["Ta", 0.0089, 0.706, 0.5913], ["O", 0.7382, 0.5974, 0.7437], ["N", 0.9431, 0.459, 0.7], ["Ta", 0.5275, 0.1803, 0.4246], ["N", 0.6231, 0.8387, 0.7018], ["N", 0.617, 0.6183, 0.6428], ["O", 0.6987, 0.718, 0.4979], ["O", 0.4577, 0.0001, 0.4581], ["N", 0.5286, 0.9424, 0.6392], ["O", 0.1894, 0.7419, 0.7024], ["Ta", 0.1341, 0.7316, 0.3826], ["O", 0.7688, 0.9185, 0.6183], ["N", 0.0792, 0.374, 0.6384], ["O", 0.0872, 0.6017, 0.6146], ["Ta", 0.2958, 0.8602, 0.499], ["O", 0.1401, 0.0721, 0.3689], ["Ta", 0.3758, 0.2292, 0.8513], ["N", 0.1745, 0.4858, 0.7459], ["O", 0.3582, 0.632, 0.6568], ["O", 0.6357, 0.3697, 0.6851], ["Ta", 0.6081, 0.8004, 0.7692], ["O", 0.8255, 0.5124, 0.6075], ["Ta", 0.7381, 0.5677, 0.6709], ["O", 0.6559, 0.1557, 0.5416], ["O", 0.9295, 0.8818, 0.4405], ["N", 0.775, 0.2642, 0.7798], ["Ta", 0.7534, 0.3168, 0.2835], ["Ta", 0.6037, 0.4672, 0.347], ["N", 0.9253, 0.7423, 0.6598], ["N", 0.434, 0.1801, 0.6252], ["N", 0.0936, 0.1143, 0.6117], ["O", 0.813, 0.2254, 0.3346], ["O", 0.6505, 0.3551, 0.3878], ["O", 0.5625, 0.1383, 0.2779], ["O", 0.4313, 0.5005, 0.4845], ["O", 0.1981, 0.8499, 0.4365], ["O", 0.1999, 0.265, 0.4336], ["Ta", 0.422, 0.9923, 0.313], ["N", 0.239, 0.1107, 0.5212], ["O", 0.3922, 0.0785, 0.8282], ["O", 0.7283, 0.203, 0.645], ["Ta", 0.8578, 0.9005, 0.5007], ["O", 0.6441, 0.1556, 0.8731], ["O", 0.7949, 0.9647, 0.3791], ["N", 0.7108, 0.662, 0.3639], ["N", 0.1477, 0.8939, 0.6212], ["O", 0.3771, 0.9778, 0.5579], ["N", 0.9105, 0.4886, 0.325], ["O", 0.2671, 0.0518, 0.7099], ["O", 0.04, 0.3639, 0.8372], ["N", 0.8419, 0.3335, 0.2266], ["O", 0.8461, 0.1098, 0.7161], ["N", 0.7039, 0.1664, 0.436], ["Ta", 0.5114, 0.689, 0.4933], ["N", 0.7197, 0.9625, 0.4854], ["Ta", 0.6454, 0.9581, 0.4128], ["Ta", 0.3073, 0.2882, 0.4896], ["O", 0.955, 0.1101, 0.5245], ["Ta", 0.1165, 0.0192, 0.3023], ["O", 0.9207, 0.3039, 0.5586], ["N", 0.9373, 0.5618, 0.8061], ["O", 0.5439, 0.9622, 0.3557], ["O", 0.0672, 0.5561, 0.412], ["O", 0.5242, 0.1065, 0.7236], ["N", 0.1197, 0.2163, 0.7656], ["O", 0.9198, 0.8356, 0.5603], ["O", 0.0182, 0.7913, 0.3531], ["Ta", 0.943, 0.0485, 0.7559], ["Ta", 0.9348, 0.9238, 0.6288], ["Ta", 0.4507, 0.2255, 0.6982], ["O", 0.649, 0.4264, 0.2844], ["O", 0.9204, 0.9105, 0.2988], ["Ta", 0.2183, 0.2821, 0.3592], ["Ta", 0.5491, 0.7466, 0.6332], ["N", 0.5907, 0.9625, 0.7804], ["O", 0.7964, 0.8454, 0.7811], ["Ta", 0.9605, 0.4208, 0.7774], ["Ta", 0.865, 0.8356, 0.3687], ["Ta", 0.0723, 0.2663, 0.581], ["O", 0.1947, 0.1489, 0.8805], ["O", 0.3774, 0.3499, 0.7085], ["O", 0.5248, 0.7642, 0.4266], ["O", 0.9329, 0.0653, 0.8301], ["Ta", 0.6455, 0.0323, 0.7012], ["Ta", 0.5948, 0.1378, 0.8028], ["H", 0.9009, 0.3486, 0.1959], ["H", 0.3459, 0.7687, 0.2465], ["H", 0.4514, 0.9026, 0.2165], ["H", 0.93, 0.5842, 0.3136], ["H", 0.7414, 0.1978, 0.8824], ["H", 0.5744, 0.2834, 0.9099], ["H", 0.6023, 0.3912, 0.7784], ["H", 0.8044, 0.7769, 0.8735]]}, "structure_after_r2scan": {"lattice_angstrom": [[11.0, 0.0, 0.0], [-5.5, 9.526, 0.0], [0.0, 0.0, 26.608]], "sites_fractional": [["Mo", 0.1906, 0.6566, 0.0502], ["S", 0.857, 0.3231, 0.9909], ["S", 0.8584, 0.3234, 0.1075], ["Mo", 0.3572, 0.9901, 0.0507], ["S", 0.0246, 0.6572, 0.9914], ["S", 0.0238, 0.6566, 0.1087], ["Mo", 0.1908, 0.1568, 0.0503], ["S", 0.8576, 0.8234, 0.9914], ["S", 0.8577, 0.8239, 0.1086], ["Mo", 0.3575, 0.4903, 0.0504], ["S", 0.0247, 0.1566, 0.991], ["S", 0.0239, 0.1571, 0.1084], ["Mo", 0.5246, 0.8235, 0.0503], ["S", 0.1917, 0.4908, 0.9913], ["S", 0.19, 0.4895, 0.1086], ["Mo", 0.5242, 0.3239, 0.0505], ["S", 0.1915, 0.9903, 0.9917], ["S", 0.1903, 0.99, 0.109], ["Mo", 0.691, 0.6568, 0.0502], ["S", 0.3571, 0.3238, 0.9921], ["S", 0.3572, 0.3235, 0.1091], ["Mo", 0.8575, 0.9903, 0.0499], ["S", 0.5241, 0.6567, 0.9916], ["S", 0.5245, 0.6569, 0.1089], ["Mo", 0.6907, 0.1563, 0.05], ["S", 0.3576, 0.8238, 0.9919], ["S", 0.3577, 0.8232, 0.1091], ["Mo", 0.8577, 0.4905, 0.0498], ["S", 0.5234, 0.1563, 0.9924], ["S", 0.5249, 0.1571, 0.1091], ["Mo", 0.0244, 0.8235, 0.0501], ["S", 0.6909, 0.4904, 0.9917], ["S", 0.6916, 0.4905, 0.1088], ["Mo", 0.0246, 0.3234, 0.0495], ["S", 0.6904, 0.9897, 0.9913], ["S", 0.6913, 0.9904, 0.1088], ["O", 0.523, 0.2952, 0.7856], ["Ta", 0.2314, 0.0816, 0.592], ["O", 0.4374, 0.2494, 0.4666], ["O", 0.3373, 0.7227, 0.4959], ["O", 0.1026, 0.3777, 0.3545], ["O", 0.1095, 0.7453, 0.5342], ["Ta", 0.5276, 0.0866, 0.5975], ["Ta", 0.3006, 0.4215, 0.7571], ["O", 0.1894, 0.2241, 0.295], ["N", 0.417, 0.4279, 0.3632], ["Ta", 0.1715, 0.5615, 0.6789], ["O", 0.515, 0.3189, 0.8979], ["Ta", 0.0977, 0.2325, 0.8375], ["O", 0.9799, 0.9703, 0.7007], ["O", 0.2581, 0.9911, 0.2808], ["N", 0.8511, 0.2808, 0.4399], ["Ta", 0.7999, 0.1699, 0.5048], ["Ta", 0.1128, 0.8602, 0.7006], ["O", 0.8183, 0.7123, 0.8633], ["Ta", 0.8878, 0.3862, 0.6384], ["O", 0.2309, 0.3643, 0.5474], ["O", 0.5018, 0.7193, 0.5634], ["Ta", 0.8723, 0.6915, 0.7974], ["N", 0.3177, 0.3645, 0.8229], ["O", 0.4085, 0.8442, 0.2475], ["O", 0.4542, 0.611, 0.7696], ["O", 0.2709, 0.7948, 0.3362], ["Ta", 0.9604, 0.4065, 0.3814], ["O", 0.0381, 0.8355, 0.7687], ["O", 0.4471, 0.128, 0.3582], ["Ta", 0.9916, 0.7003, 0.593], ["O", 0.7285, 0.5924, 0.748], ["N", 0.9271, 0.4536, 0.7033], ["Ta", 0.5252, 0.1847, 0.4243], ["N", 0.6298, 0.8455, 0.6996], ["N", 0.6106, 0.6131, 0.6453], ["O", 0.6887, 0.7211, 0.4969], ["O", 0.4592, 0.9926, 0.449], ["N", 0.5202, 0.94, 0.637], ["O", 0.1878, 0.7429, 0.7013], ["Ta", 0.1205, 0.7298, 0.3795], ["O", 0.7573, 0.9016, 0.6093], ["N", 0.0693, 0.3716, 0.6406], ["O", 0.0695, 0.5905, 0.6181], ["Ta", 0.2782, 0.8496, 0.4977], ["O", 0.1816, 0.1076, 0.3755], ["Ta", 0.372, 0.2287, 0.8504], ["N", 0.163, 0.4837, 0.7445], ["O", 0.3579, 0.6306, 0.6585], ["O", 0.6304, 0.365, 0.688], ["Ta", 0.6033, 0.7986, 0.7668], ["O", 0.8117, 0.5099, 0.6107], ["Ta", 0.7306, 0.5622, 0.6753], ["O", 0.6464, 0.1621, 0.54], ["O", 0.9276, 0.8987, 0.4446], ["N", 0.771, 0.2643, 0.7846], ["Ta", 0.7127, 0.2957, 0.2786], ["Ta", 0.6095, 0.4842, 0.3575], ["N", 0.9187, 0.7364, 0.6643], ["N", 0.4268, 0.1822, 0.6244], ["N", 0.0789, 0.1132, 0.615], ["O", 0.8153, 0.2841, 0.3337], ["O", 0.653, 0.3807, 0.4026], ["O", 0.5577, 0.1114, 0.2641], ["O", 0.4285, 0.4914, 0.4848], ["O", 0.1796, 0.8454, 0.4388], ["O", 0.1769, 0.2771, 0.4369], ["Ta", 0.4212, 0.9839, 0.3101], ["N", 0.2103, 0.1066, 0.5229], ["O", 0.3842, 0.0762, 0.8279], ["O", 0.7144, 0.1992, 0.6434], ["Ta", 0.8488, 0.902, 0.5055], ["O", 0.631, 0.1454, 0.8741], ["O", 0.7815, 0.9746, 0.3837], ["N", 0.728, 0.6807, 0.3659], ["N", 0.1277, 0.8955, 0.6196], ["O", 0.3696, 0.9836, 0.5515], ["N", 0.9534, 0.5664, 0.3479], ["O", 0.2598, 0.0484, 0.7084], ["O", 0.039, 0.366, 0.8378], ["N", 0.8273, 0.3639, 0.2269], ["O", 0.8394, 0.1208, 0.7121], ["N", 0.7044, 0.177, 0.4354], ["Ta", 0.4979, 0.6784, 0.4935], ["N", 0.7092, 0.9662, 0.487], ["Ta", 0.6222, 0.9541, 0.4172], ["Ta", 0.2868, 0.2833, 0.4903], ["O", 0.9411, 0.1099, 0.5273], ["Ta", 0.1303, 0.0356, 0.3105], ["O", 0.9126, 0.3039, 0.5603], ["N", 0.9307, 0.5613, 0.8086], ["O", 0.5421, 0.9536, 0.3514], ["O", 0.0989, 0.5702, 0.4178], ["O", 0.5189, 0.1063, 0.7257], ["N", 0.1085, 0.2159, 0.7638], ["O", 0.907, 0.8167, 0.5586], ["O", 0.0406, 0.845, 0.3562], ["Ta", 0.9282, 0.0514, 0.7535], ["Ta", 0.9271, 0.9138, 0.6289], ["Ta", 0.4404, 0.2208, 0.6968], ["O", 0.6482, 0.4258, 0.2955], ["O", 0.9331, 0.9544, 0.3062], ["Ta", 0.225, 0.3037, 0.3637], ["Ta", 0.5515, 0.7452, 0.6322], ["N", 0.5902, 0.9627, 0.7785], ["O", 0.7917, 0.8459, 0.7799], ["Ta", 0.957, 0.4229, 0.7791], ["Ta", 0.8693, 0.862, 0.3726], ["Ta", 0.0649, 0.2665, 0.5829], ["O", 0.1901, 0.1499, 0.8792], ["O", 0.3696, 0.3469, 0.7075], ["O", 0.5153, 0.7582, 0.4268], ["O", 0.9224, 0.0681, 0.828], ["Ta", 0.6363, 0.0332, 0.6981], ["Ta", 0.5884, 0.135, 0.8029], ["H", 0.8929, 0.3935, 0.1971], ["H", 0.3284, 0.7517, 0.2428], ["H", 0.4423, 0.8861, 0.2147], ["H", 0.8989, 0.5713, 0.3182], ["H", 0.7285, 0.1875, 0.8836], ["H", 0.5776, 0.2815, 0.9037], ["H", 0.5968, 0.3919, 0.7798], ["H", 0.8225, 0.7976, 0.8748]]}, "definitions": "The barrier for holes is the channel's valence edge less the insulator's, and that for electrons is the insulator's conduction edge less the channel's. By our own rule, the glass's valence edge passes over one filled level for every 20 anions, which in oxides usually puts it 0.2 to 0.7 eV under the highest, and with nitrogen can put it further. Its conduction edge passes over up to as many empty levels that are spread over fewer than ten atoms.", "run_times": ["r²SCAN and HSE06 on the channel in our DFT code, 2 runs (3 to 12 atoms): 8 to 30 s each on 16 vCPUs (AMD EPYC, Intel Xeon).", "melt, quench and vibrations of the glass with PET-MAD, 6 runs (98 atoms): 1,614 to 2,679 s each on 4 vCPUs (AMD EPYC).", "r²SCAN relaxation of the glass in our DFT code, 6 runs (98 atoms): 198 to 735 s each on 16 vCPUs (AMD EPYC, Intel Xeon).", "levels of the glass in our DFT code, once with HSE06 and twice with dielectric-dependent PBE0, 6 runs (98 atoms): 195 to 745 s each on 16 vCPUs (AMD EPYC, Intel Xeon).", "melt and quench of the film with PET-MAD, 16 runs (123 atoms): 758 to 1,588 s each on 4 vCPUs (AMD EPYC, Intel Xeon).", "relaxation of the sheet on the film with PET-MAD and D3, 16 runs (159 atoms): 485 to 645 s each on 4 vCPUs (AMD EPYC).", "r²SCAN+rVV10 relaxation of the stack in our DFT code, 16 runs (159 atoms): 63 to 234 s each on 16 vCPUs (AMD EPYC, Intel Xeon)."]}